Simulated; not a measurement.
{"formula": "LaCu2O4", "space_group": "I4_1/a", "property": "surface energy and band edges", "of": {"face": "(1 0 1)", "terminations": ["O, with O at 0.21 Å and La at 0.33 Å beneath it as cut", "O, with O at 0.83 Å and 3 Cu at 1.01 Å beneath it as cut"]}, "method": {"name": "r²SCAN on a slab", "program": "dft"}, "notes": ["The cut breaks 11.9 La–O (2.50 to 2.53 Å) and 6.0 Cu–O (1.85 to 1.86 Å) bonds per nm², for the two new faces together.", "The slab's two sides differ, so its energy and stress are their means, and any pair of numbers is in the order of the terminations.", "The slab is bare and stoichiometric. A learned potential (PET-OMat) chose its cut.", "The remaining notes are on the crystal's structure and ground state.", "r²SCAN can choose the wrong magnetic order, or give one to a crystal that really has none."], "caution": "Some of these results are doubtful; see the notes after them.", "structure": {"origin_choice": 2, "cell": {"a": 5.879, "c": 9.746}, "sites": [["La", "4a", 0, 0.25, 0.125], ["Cu", "8d", 0, 0, 0.5], ["O", "16f", 0.143, 0.0248, 0.3261]], "relaxed_in": "r²SCAN", "starting_structure": "a calculated one from the Alexandria database", "slab": {"atoms": 56, "thickness_A": 20.0, "surface_cell": {"a": 5.91, "b": 6.37, "gamma": 116.9}}}, "values": {"mean_surface_energy_J_per_m2": null, "ionisation_energy_eV": null, "electron_affinity_eV": null}, "ground_state": {"method": "r²SCAN", "program": "dft", "energy_above_hull_meV_per_atom": 0, "magnetic_order": "antiferromagnetic"}, "notes_on_the_results": {"notes": ["As cut, the slab has an electric field inside, from a polar cut or from charge that passes between its sides, and it wasn't relaxed. Another termination of this face needn't have one. Such a field tilts a slab's levels, and makes its energy depend on its thickness. So its figures are unreliable, and none is given as a value.", "The remaining notes are on the crystal's structure and ground state.", "In its magnetic order, a distortion strains the crystal by up to 1.5% and shifts atoms by up to 0.05 Å, which is averaged out in the structure that is given.", "Without a U, the gap in r²SCAN of a compound with moments on an open d shell can be several times too narrow."], "on_the_method": {"known_error": "None applies, since it gives no value."}}, "run_times": {"this_property": ["The learned potential PET-OMat, first guess at the structure, which DFT may not use (14 atoms): 9 s on 4 vCPUs (AMD EPYC).", "The learned potential PET-OMat, screening and relaxations of candidate slabs, 3 runs (at most 96 atoms): from 1.9 min (1 face) to 7.5 min (12 faces) on 16 vCPUs (AMD EPYC), summing to 12 min.", "r²SCAN single point, 20 runs (spin-polarised): from 17 s (14 atoms, 175 k-points) to 15 min (98 atoms, 54 k-points, cell with vacuum) on 16 vCPUs (AMD EPYC), summing to 81 min.", "r²SCAN single point, 2 runs (54 k-points, spin-polarised, cell with vacuum): 12 min (98 atoms) and 15 min (112 atoms) on 32 vCPUs (AMD EPYC).", "r²SCAN relaxation in a fixed cell, 7 runs (spin-polarised, cell with vacuum): from 2.6 min (84 atoms, 8 k-points, 6 steps) to 9.9 min (98 atoms, 24 k-points, 6 steps) on 16 vCPUs (AMD EPYC), summing to 45 min.", "r²SCAN single point with band energies, 4 runs (spin-polarised): from 15 s (14 atoms, 5×5×5 k-mesh, bands at 1 k-point) to 18 min (98 atoms, 54 k-points, bands at 17 k-points, cell with vacuum) on 16 vCPUs (AMD EPYC), summing to 41 min.", "r²SCAN single point with band energies (14 atoms, 48 k-points, bands at 1 k-point, spin-polarised): 12 s on 4 vCPUs (AMD EPYC).", "HSE06 single point with band energies (14 atoms, 48 k-points, bands at 1 k-point, spin-polarised): 46 s on 16 vCPUs (AMD EPYC).", "HSE06 single point (70 atoms, 8 k-points, spin-polarised, cell with vacuum): 4.6 h on 32 vCPUs (AMD EPYC).", "HSE06 single point, unfinished, 2 runs (84 atoms, 6 k-points, spin-polarised, cell with vacuum): 5.0 h each on 32 vCPUs (AMD EPYC).", "Together these used 531 vCPU-hours.", "These runs were for 4 cuts of its faces together."]}}